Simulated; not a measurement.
{"formula": "Y2MoO5", "space_group": "Pnma", "property": "dielectric response", "method": {"name": "r²SCAN+U (U = 2.7 eV on Mo) finite displacements for the vibrations and the Born charges, by forces and Berry phases, and HSE06 perturbation theory for the electronic permittivity, at 0 K, in its magnetic order", "program": "dft", "known_error": "In our tests of this method on magnetic insulators in which HSE06 gave a value, most of them with a U, the electronic permittivity was typically 5% from the measured one (12 crystals, whose mean errors reached 10%), and the static one typically 7% (15, many measured at room temperature, whose mean errors reached 21%), but no tested crystal had a moment on a 4d or 5d metal."}, "notes": ["Perturbation theory here doesn't take r²SCAN with spin, so the electronic permittivity is HSE06's, on the same structure.", "The indices and the reflectance, at normal incidence, hold well below the gap and above the vibrations, and the polarisability is by Clausius and Mossotti's relation. A single permittivity is a mean over directions, and the single index and the reflectance follow from the mean electronic permittivity. The principal indices are listed lowest first, and the birefringence is their spread.", "Tensors have x along a and y in the plane of a and b, and a Born tensor is that of the atom at its site's listed position, with a row for each direction of the field. An element's sites are numbered in the structure's order.", "The listed frequencies are harmonic, at Γ and transverse, with each degenerate set given once. Stability away from Γ wasn't calculated.", "The remaining notes are on the crystal's structure and ground state.", "The gap in r²SCAN+U may be too narrow, but a U on Mo or W can also open a gap in a crystal that is really a metal.", "r²SCAN+U can choose the wrong magnetic order, or give one to a crystal that really has none."], "caution": "The crystal's structure or ground state is in some doubt; see the notes after the results.", "values": {"static_permittivity": 16.9, "electronic_permittivity": 4.94, "ionic_permittivity": 11.9, "refractive_index": 2.22, "principal_refractive_indices": [2.199, 2.203, 2.267], "birefringence": 0.069, "reflectance_below_the_gap": 0.144, "electronic_polarisability_Å3_per_formula_unit": 12.3, "static_permittivity_tensor": [[16.8, 0, 0], [0, 17.4, 0], [0, 0, 16.4]], "electronic_permittivity_tensor": [[4.83, 0, 0], [0, 5.14, 0], [0, 0, 4.85]], "born_charges_e": [{"site": "Y", "mean": 3.92, "tensor": [[3.99, 0.09, -0.02], [0.04, 3.82, -0.21], [0.01, -0.38, 3.96]]}, {"site": "Mo", "mean": 4.27, "tensor": [[3.88, 0, 0.04], [0, 5.17, 0], [0.21, 0, 3.76]]}, {"site": "O1", "mean": -2.35, "tensor": [[-2.35, 0, -0.14], [0, -2.31, 0], [-0.1, 0, -2.4]]}, {"site": "O2", "mean": -2.48, "tensor": [[-2.53, 0, 0.39], [0, -2.35, 0], [0.33, 0, -2.57]]}, {"site": "O3", "mean": -2.46, "tensor": [[-2.74, 0, 0.08], [0, -2.39, 0], [-0.25, 0, -2.24]]}, {"site": "O4", "mean": -2.41, "tensor": [[-2.12, 0.03, -0.53], [0.09, -2.88, 0.57], [-0.48, 0.3, -2.24]]}], "infrared_active_frequencies_cm-1": [140, 148, 150, 171, 207, 215, 218, 236, 261, 267, 292, 302, 318, 336, 357, 360, 360, 374, 378, 391, 393, 399, 406, 437, 459, 463, 481, 485, 508, 517, 523, 613, 616, 640, 661], "permittivity_that_each_adds": [0.13, 0.11, 0.01, 0.54, 0.32, 0.6, 1.61, 0.0, 0.1, 0.24, 0.07, 0.04, 0.62, 0.22, 0.06, 1.41, 2.77, 1.37, 0.26, 0.25, 0.1, 0.0, 0.36, 0.15, 0.02, 0.25, 0.02, 0.18, 0.01, 0.06, 0.01, 0.0, 0.0, 0.0, 0.04], "other_optical_frequencies_cm-1": [91, 100, 111, 112, 142, 145, 146, 163, 170, 188, 198, 201, 214, 217, 218, 224, 236, 240, 254, 258, 258, 263, 290, 292, 298, 298, 311, 350, 350, 350, 354, 358, 360, 365, 383, 397, 414, 415, 423, 423, 444, 446, 455, 477, 489, 507, 508, 512, 517, 530, 532, 537, 552, 581, 582, 617, 630, 636], "highest_polar_longitudinal_frequency_cm-1": 686}, "structure": {"cell": {"a": 9.566, "b": 6.512, "c": 5.84}, "sites": [["Y", "8d", 0.1735, 0.001, 0.0286], ["Mo", "4c", 0.4994, 0.25, 0.9444], ["O", "4c", 0.0037, 0.25, 0.9309], ["O", "4c", 0.1832, 0.25, 0.3392], ["O", "4c", 0.2918, 0.25, 0.8188], ["O", "8d", 0.0901, 0.5306, 0.6562]], "relaxed_in": "r²SCAN+U (U = 2.7 eV on Mo)", "starting_structure": "a calculated one from the Alexandria database"}, "ground_state": {"method": "r²SCAN+U", "program": "dft", "energy_above_hull_meV_per_atom": 33, "magnetic_order": "ferromagnetic", "kind_of_order_is_decided_in_this_method": false}, "notes_on_the_results": {"notes": ["Of the 11.9 that the ions add to the mean permittivity, 2.77 comes from the vibration at 360 cm⁻¹ (kinetic energy 81% O and 12% Mo), 1.61 from that at 218 cm⁻¹ (41% Y, 32% Mo and 26% O) and 1.41 from that at 360 cm⁻¹ (75% O and 24% Mo). The lowest vibration that adds 0.1 or more is at 140 cm⁻¹ (95% Y), and adds 0.13. The polar vibrations' mean frequency, weighted by what each adds and taken over inverse squares, is 281 cm⁻¹.", "The lowest optical vibration's kinetic energy is 94% Y, and the highest one's 95% O.", "The structure's symmetry forbids piezoelectricity.", "For comparison, the crystal was relaxed again and calculated wholly in PBEsol, with a U of 4.38 eV on Mo. Its volume there is 1.7% smaller. Its gap on the k-mesh is then 1.82 eV. That gives a mean electronic permittivity of 5.54 and a static one of 17.3, with the lowest vibration at 92 cm⁻¹. That relaxation, and any run in PBEsol with phonons or Berry phases, count in this record's times, but not in its values.", "The remaining notes are on the crystal's structure and ground state.", "The magnetic order is undecided, since the lowest states are too close to rank with confidence.", "The gap depends on the order: in r²SCAN+U and on the same k-points, another state, with opposed spins and no net moment, has a gap that is 0.46 eV wider.", "A U works against bonds between atoms of Mo or W, and favours moments in their place. In this crystal, atoms of Mo or W have moments, and their polyhedra share edges or faces. Not all such neighbours really bond. But if these do, their moments, their couplings and the gap may be false, and a form with shorter bonds may be more stable. An oxide may also seem much more stable than it is: of 36 with such moments, the U lowered the energy above the hull in 28, and by over 100 meV per atom in 11."]}, "run_times": {"this_property": ["r²SCAN+U finite-difference Γ-point phonons with their ground state (32 atoms, 54 k-points, spin-polarised): 10 min on 16 vCPUs (AMD EPYC).", "r²SCAN+U single point with Berry-phase polarisation, 29 runs (32 atoms, 75 k-points, spin-polarised): 19 to 71 s each on 16 vCPUs, summing to 22 min.", "HSE06 single point (32 atoms, 18 k-points, spin-polarised): 3.5 min on 16 vCPUs (AMD EPYC).", "HSE06 DFPT permittivity and Born charges with their ground state (32 atoms, 18 k-points, further k-points of its own for the field's response, spin-polarised): 6.7 min on 32 vCPUs (AMD EPYC).", "PBEsol+U single point, 2 runs (32 atoms, 24 k-points, spin-polarised): 17 to 19 s each on 4 vCPUs (AMD EPYC).", "PBEsol+U single point (32 atoms, 120 k-points, spin-polarised): 19 s on 16 vCPUs (AMD EPYC).", "PBEsol+U search for the lowest filling of the orbitals (32 atoms, 8 k-points, spin-polarised, light settings): 29 s on 4 vCPUs (AMD EPYC).", "PBEsol+U relaxation (32 atoms, 24 k-points, spin-polarised, 6 steps): 19 s on 16 vCPUs (AMD EPYC).", "PBEsol+U single point with band energies, 2 runs (32 atoms, 120 k-points, spin-polarised): 15 s (bands at 11 k-points) and 42 s (bands at 67 k-points) on 16 vCPUs (AMD EPYC).", "PBEsol+U DFPT Γ-point phonons, permittivity and Born charges with their ground state (32 atoms, 54 k-points, further k-points of its own for the field's response, spin-polarised): 4.0 min on 16 vCPUs (AMD EPYC).", "Together these used 15 vCPU-hours."]}}